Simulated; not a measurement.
{"formula": "ZnBeGe2N4", "space_group": "I-4", "property": "surface energy and band edges", "of": {"face": "(1 1 0)", "terminations": ["N, with BeGe at 0.09 Å beneath it as cut", "ZnGeN2, with N at 1.45 Å beneath it as cut"]}, "method": {"name": "r²SCAN on a slab, with HSE06 for the band edges that are marked so", "program": "dft", "known_error": "In our tests on ten faces, ionisation energies were on average 0.4 eV off in HSE06 and 0.8 in r²SCAN, and up to 1.1 and 1.7 too low (MgO), and seven faces' affinities 0.3 and 0.4 eV off on average, and up to 0.9 and 1.2; the surface energy is untested."}, "notes": ["The band edges are the crystal's own, and leave out the face's states in the gap, which either side may hold.", "The cut breaks 7.5 Ge–N (1.86 to 1.87 Å), 3.8 Be–N (1.80 Å) and 3.8 Zn–N (2.00 Å) bonds per nm², for the two new faces together.", "The slab's two sides differ, so its energy and stress are their means, and any pair of numbers is in the order of the terminations.", "The slab is bare and stoichiometric. A learned potential (PET-OMat) chose its cut and starting positions, from which r²SCAN relaxed it, with its middle held. A reconstruction may have been missed.", "The remaining notes are on the crystal's structure and ground state.", "The gap in r²SCAN is typically 20 to 30% too narrow, by our tests."], "structure": {"cell": {"a": 4.352, "c": 8.648}, "sites": [["Zn", "2a", 0, 0, 0], ["Be", "2c", 0, 0.5, 0.25], ["Ge", "2b", 0, 0, 0.5], ["Ge", "2d", 0, 0.5, 0.75], ["N", "8g", 0.2286, 0.2429, 0.3658]], "relaxed_in": "r²SCAN", "starting_structure": "a calculated one from the Open Quantum Materials Database", "slab": {"atoms": 48, "thickness_A": 18.5, "surface_cell": {"a": 5.31, "b": 5.31, "gamma": 109.1}}}, "values": {"mean_surface_energy_J_per_m2": 2.06, "ionisation_energy_eV": [6.62, 5.99], "electron_affinity_eV": [3.72, 3.09], "ionisation_energy_hse06_eV": [7.15, 6.43], "electron_affinity_hse06_eV": [3.32, 2.61], "filled_surface_states_above_valence_top_eV": 0.28, "empty_surface_states_below_conduction_bottom_eV": 0.42, "mean_tensile_surface_stress_averaged_over_directions_N_per_m": -0.2, "outer_atoms_move_out_from_slab_middle_A": [{"N": 0.09}, {"N": -0.02, "Zn": -0.09, "Ge": -0.22}]}, "ground_state": {"method": "r²SCAN", "program": "dft", "energy_above_hull_meV_per_atom": 38, "magnetic_order": "none"}, "run_times": {"this_property": ["The learned potential PET-OMat, first guess at the structure, which DFT may not use (8 atoms): 13 s on 4 vCPUs (Intel Xeon).", "The learned potential PET-OMat, screening and relaxations of candidate slabs, 4 runs (at most 128 atoms): from 87 s (1 face) to 10 min (14 faces) on 16 vCPUs, summing to 17 min.", "r²SCAN single point, 16 runs: from 22 s (48 atoms, 16 k-points, cell with vacuum) to 4.7 min (80 atoms, 77 k-points, cell with vacuum) on 16 vCPUs, summing to 25 min.", "r²SCAN single point, 8 runs: from 6 s (8 atoms, 128 k-points) to 84 s (32 atoms, 16 k-points, cell with vacuum) on 4 vCPUs, summing to 4.2 min.", "r²SCAN relaxation in a fixed cell, 5 runs (cell with vacuum): from 14 s (32 atoms, 16 k-points, 5 steps) to 3.9 min (80 atoms, 35 k-points, 5 steps) on 16 vCPUs (AMD EPYC), summing to 6.9 min.", "r²SCAN single point with band energies (48 atoms, 16 k-points, bands at 38 k-points, cell with vacuum): 63 s on 16 vCPUs (AMD EPYC).", "r²SCAN single point with band energies, 2 runs (8 atoms, bands at 1 k-point): 6 s (128 k-points) and 7 s (75 k-points) on 4 vCPUs (AMD EPYC).", "HSE06 single point (8 atoms, 128 k-points): 5 s on 16 vCPUs (AMD EPYC).", "HSE06 single point, 2 runs (cell with vacuum): 2.7 min (32 atoms, 9 k-points) and 23 min (48 atoms, 12 k-points) on 16 vCPUs (AMD EPYC).", "Together these used 21 vCPU-hours.", "These runs were for 5 cuts of its faces together."]}}